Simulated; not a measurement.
{"formula": "K3As", "space_group": "P6_3/mmc", "property": "Seebeck coefficient against doping and temperature", "of": {"carriers": "holes"}, "method": {"name": "Boltzmann equation at a constant relaxation time, on HSE06's bands with spin–orbit coupling, as our own script fitted them to its levels and r²SCAN's", "program": "The DFT code and BoltzTraP2 26.3.1", "known_error": "In our tests on 16 doped crystals with gaps under 1 eV in r²SCAN, it missed 66 measured coefficients by 20 μV/K in the median, and nine in ten by under 70. Our checks add no k-points between the lines that a note describes, so a value can occasionally be off by several times what they show, above all where many bands cross near an edge, as in a supercell."}, "notes": ["Each mass is that of one parabolic band with as many holes and the same conductivity or Seebeck coefficient. Those are of the holes alone, and count the undoped crystal's own among them.", "The values without an axis are for grains of all orientations side by side.", "While one sign of carrier conducts, the coefficient depends on how the relaxation time changes with energy, and not on its length. The second set of values has scattering in proportion to the density of states, which in doped crystals missed measurements by more, nearly always falling short, and sometimes had the wrong sign.", "Doping only moves the Fermi level in the static crystal's bands, which is crude at 10²¹ per cm³. Phonon drag and polarons are left out, and whether the crystal can be so doped or so heated isn't calculated."], "caution": "Some of these results are doubtful; see the notes after them.", "values": {"net_doping_per_cm3": [1e+18, 1e+19, 1e+20, 1e+21], "seebeck_coefficient_microvolt_per_K": {"300 K": [830, 632, 433, 236], "600 K": [222, 651, 463, 262], "900 K": [-316, -90, 456, 282]}, "seebeck_coefficient_with_scattering_by_density_of_states_microvolt_per_K": {"300 K": [806, 608, 412, 238], "600 K": [-632, -475, 449, 300], "900 K": [-295, -400, -446, 259]}, "seebeck_coefficient_by_axis_microvolt_per_K": {"a": {"300 K": [839, 641, 442, 242], "600 K": [201, 655, 468, 267], "900 K": [-318, -99, 461, 288]}, "c": {"300 K": [819, 621, 423, 229], "600 K": [251, 645, 457, 256], "900 K": [-313, -78, 449, 273]}}, "conductivity_over_relaxation_time_1e18_per_ohm_m_s": {"300 K": [0.005, 0.05, 0.5, 4.8], "600 K": [0.0069, 0.04, 0.4, 3.9], "900 K": [0.27, 0.11, 0.35, 3.3]}, "conductivity_over_relaxation_time_by_axis_1e18_per_ohm_m_s": {"a": {"300 K": [0.004, 0.04, 0.4, 4.0], "600 K": [0.006, 0.034, 0.34, 3.3], "900 K": [0.24, 0.097, 0.3, 2.9]}, "c": {"300 K": [0.007, 0.07, 0.69, 6.5], "600 K": [0.0087, 0.053, 0.52, 5.1], "900 K": [0.32, 0.13, 0.44, 4.2]}}, "undoped_seebeck_coefficient_microvolt_per_K": {"600 K": -483, "900 K": -313}, "undoped_seebeck_coefficient_with_scattering_by_density_of_states_microvolt_per_K": {"600 K": -464, "900 K": -278}, "undoped_seebeck_coefficient_by_axis_microvolt_per_K": {"a": {"600 K": -486, "900 K": -315}, "c": {"600 K": -478, "900 K": -310}}, "undoped_conductivity_over_relaxation_time_1e18_per_ohm_m_s": {"600 K": 0.021, "900 K": 0.32}, "undoped_conductivity_over_relaxation_time_by_axis_1e18_per_ohm_m_s": {"a": {"600 K": 0.019, "900 K": 0.29}, "c": {"600 K": 0.026, "900 K": 0.39}}, "undoped_carriers_of_each_sign_per_cm3": {"600 K": 1.4e+17, "900 K": 2.3e+18}, "fermi_level_below_the_valence_band_top_eV": {"300 K": [-0.19, -0.13, -0.07, 0.0], "600 K": [-0.42, -0.31, -0.19, -0.06], "900 K": [-0.59, -0.49, -0.31, -0.13]}, "conductivity_mass_in_electron_masses": {"300 K": [5.6, 5.6, 5.6, 5.8], "600 K": [7.1, 7.1, 7.1, 7.3], "900 K": [8.3, 8.3, 8.3, 8.5]}, "seebeck_mass_in_electron_masses": {"300 K": [14, 14, 14, 13], "600 K": [8.6, 8.6, 8.5, 8.1], "900 K": [6.6, 6.6, 6.6, 6.3]}, "highest_power_factor_over_relaxation_time_1e10_W_per_m_K2_s": {"300 K": 27, "600 K": 27, "900 K": 26}, "doping_at_that_power_factor_per_cm3": {"300 K": 1e+21, "600 K": 1e+21, "900 K": 1e+21}, "seebeck_coefficient_at_that_power_factor_microvolt_per_K": {"300 K": 236, "600 K": 262, "900 K": 282}, "gap_of_these_bands_eV": 0.71}, "structure": {"cell": {"a": 5.748, "c": 10.164}, "sites": [["K", "2b", 0, 0, 0.25], ["K", "4f", "1/3", "2/3", 0.5816], ["As", "2c", "1/3", "2/3", 0.25]], "relaxed_in": "r²SCAN+rVV10", "starting_structure": "a measured one from the Crystallography Open Database"}, "ground_state": {"method": "r²SCAN+rVV10", "program": "dft", "energy_above_hull_meV_per_atom": 0, "magnetic_order": "none"}, "notes_on_the_results": {"notes": ["The holes are so heavy that they may hop rather than move in bands, which the calculation assumes.", "The bands are r²SCAN's, corrected by a fit to HSE06's own levels at 42 k-points. Near the edges the fit misses a point that is left out of it by about 6 meV, on average.", "The bands have a gap of 0.71 eV, against a gap of 0.54 eV in r²SCAN with spin–orbit coupling. HSE06 was made self-consistent on a thin k-mesh, which can widen a narrow gap by about 0.05 eV.", "Within 0.3 eV of their top, the valence bands have maxima at H (2 valleys), at L (3 valleys, 0.03 eV lower), at Γ (one valley, 0.04 eV lower), at Γ (one valley, shared by 2 bands, 0.17 eV lower) and further off at other points. Valleys with a barrier of under 15 meV between them count as one. Where two bands cross, the interpolation can make the crossing look like a valley.", "The sums count the calculated bands' states within 1.2 eV of the band edges, with BoltzTraP2's limit on the Fermi function's argument (fd._FD_XMAX) set to 60. For the second set, our script finds the mean squared velocity at each energy in bins of 0.005 meV, on up to eight randomly shifted k-meshes.", "BoltzTraP2 interpolated the bands from 225 k-points that symmetry leaves distinct, and misses further points near the edges by about 1 meV. The crystal's lattice planes lie up to 10.2 Å apart, so each k-point near a band edge was put on a line of 16 across the zone, at right angles to those planes. As a check, the sums were repeated with lines of half as many, and with a Fourier series that is smoother from one line to the next, each time with other random shifts. That changes the given tables of Seebeck coefficients and conductivities by 4% or less, with a coefficient's size taken as at least 86 μV/K and at most 500.", "The undoped crystal's own electrons and holes change the coefficient by 10 μV/K or more up to 10¹⁹ per cm³ at 600 K and up to 10²⁰ at 900 K, and the second set's often at heavier doping and lower temperature too. Those values, of which some even have their sign reversed, hang on the gap, and on giving electrons and holes the same relaxation time.", "The undoped values hang on the gap, and the coefficient above all on the assumption that electrons and holes have the same relaxation time. At 300 K so few carriers cross the gap that they aren't given.", "The highest power factor is sought among the dopings of 10¹⁷ to 10²¹ per cm³ that give the coefficient the carriers' own sign, and leave the Fermi level within 0.5 eV of the gap. At 300, 600 and 900 K it is still rising at one of those limits.", "The remaining notes are on the crystal's structure and ground state.", "At its size, the gap in r²SCAN+rVV10 is typically 20 to 40% too narrow, by our tests, and can be under half the real one."]}, "run_times": {"this_property": ["r²SCAN single point, 2 runs (8 atoms): 6 s (48 k-points) and 10 s (196 k-points) on 4 vCPUs (AMD EPYC).", "r²SCAN single point with band energies, 2 runs (8 atoms, 108 k-points): 6 s (bands at 12 k-points) and 15 s (bands at 65 k-points) on 4 vCPUs (AMD EPYC).", "r²SCAN+SOC single point with band energies, 4 runs (8 atoms, 75 k-points): from 6 s (bands at 13 k-points) to 18 s (bands at 89 k-points) on 16 vCPUs (Intel Xeon), summing to 38 s.", "Gaussian-process model of a hybrid's correction to the bands, 3 runs: 1 s each on 4 vCPUs (Intel Xeon), summing to 3 s.", "HSE06+SOC single point with band energies, 2 runs (8 atoms, 18 k-points, light settings): 1.9 min (bands at 16 k-points) and 2.0 min (bands at 20 k-points) on 16 vCPUs (Intel Xeon).", "r²SCAN+SOC single point with band energies (8 atoms, 75 k-points, bands at 145 k-points): 64 s on 16 vCPUs (Intel Xeon).", "BoltzTraP2, band interpolation and Boltzmann transport, 3 runs (8 atoms, 7 bands): from 5 s (225 irreducible k-points) to 8 s (149 irreducible k-points) on 4 vCPUs (AMD EPYC), summing to 20 s.", "BoltzTraP2, band interpolation and search for valleys (8 atoms, 7 bands, 86 irreducible k-points): 3 s on 4 vCPUs (AMD EPYC).", "Together these used 95 vCPU-minutes."]}}